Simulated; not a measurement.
{"material": "amorphous Sb₂₄Ge₁₈S₅₈", "family": "selector and phase-change alloys", "design": {"base": "S", "second": "Sb", "second_percent": 24, "third": "Ge", "third_percent": 18, "fourth": null, "fourth_percent": 0}, "nominal_atomic_percent": {"Ge": 18.0, "S": 58.0, "Sb": 24.0}, "method": "One cell of this glass, which learned potentials quenched from the melt and DFT then relaxed. One cell's values scatter about the glass's. The melts were cooled under a load, which was chosen to bring six trial glasses near their measured densities. So fast a quench leaves more disorder than a real glass has, and the composition may really crystallise or unmix. VASP then calculated the cells in r²SCAN+rVV10 at one k-point, without spin. A learned potential proposes how the ions follow a strain or a field, and directions in which it slides are pinned. That can leave one cell's modulus a fifth too high. The moduli are Voigt's averages, an upper bound. Neighbours are counted within 0.4 Å of the sum of their covalent radii but not across four-membered rings, and their means are over the atoms. The mean bond length averages each kind of bond's median. The formation energy is from the elements' crystals and molecules, with no correction. The electrons' responses are plain r²SCAN's. The spectrum is of independent electrons on a finer mesh, with the empty bands raised by HSE06's shift. Tauc's line is fitted where α is 100,000 to 400,000 per cm. The index is at 1550 nm, from that spectrum alone. The index leaves out the defects' absorption, below the Tauc gap or under 0.25 eV in r²SCAN. A nearly gapless cell's index can be a fifth from the others'.", "check_against_measurements": {"summary": "Against measurements on chalcogenide films and glasses, this method's mean error, and its root-mean-square error in a change, were: density 3% low and 4% (32 cases, and 1 with no value); Young's modulus 14% low and 20% (32 cases); index 7% high and 11% (18 cases); dielectric constant κ 4% high and 24% (8 cases, and 2 with no value); Tauc gap 22% low and 29% (27 cases). Over amorphous materials of all sorts, they were 1% high and 2% for 50 bond lengths, and 1% high and 13% for 53 coordination numbers. Between like materials the Tauc gap did no better than predicting no change. There were too few cases to judge dielectric constant κ. No formation energy or thermal conductivity was compared.", "properties": {"density": {"bar": "met", "least_change_taken_as_resolved": "10%"}, "Young's modulus": {"bar": "missed, with an error in a change of 20%, against a bar of 13% and 44% for predicting no change", "least_change_taken_as_resolved": "22%"}, "refractive index": {"bar": "missed, with an error in a change of 11%, against a bar of 3.5% and 22% for predicting no change", "least_change_taken_as_resolved": "13%"}, "mean bond length": {"bar": "missed, with an error in a change of 2.7% among films, against a bar of 2% and 22% for predicting no change", "least_change_taken_as_resolved": "4%"}, "mean coordination number": {"bar": "missed, with an error in a change of 13% (15% among films), against a bar of 10% and 69% for predicting no change", "least_change_taken_as_resolved": "17%"}}, "failed": {"Tauc gap, between like materials": "an error in a change of 29%, against a bar of 9% and 24% for predicting no change"}}, "atoms_in_the_cell": {"Ge": 18, "S": 58, "Sb": 24}, "density_g_per_cm3": 3.674, "youngs_modulus_gpa": 20.021, "mean_coordination": 2.64, "mean_bond_length_angstrom": 2.401, "formation_energy_ev_per_atom": -0.219, "static_dielectric_constant": 14.198, "refractive_index": 2.665, "tauc_gap_ev": 1.612, "bulk_modulus_gpa": 16.994, "shear_modulus_gpa": 7.679, "electronic_dielectric_constant": 7.522, "hse06_gap_between_levels_at_gamma_ev": 0.899, "failures": [], "structure_from_the_learned_potential": {"cubic_cell_side_angstrom": 13.951, "positions_angstrom": {"Ge": [[7.69, 2.332, 10.748], [2.146, 1.295, 7.856], [4.597, 7.875, 6.121], [13.684, 11.194, 3.077], [9.286, 6.659, 5.941], [5.782, 2.179, 7.861], [4.337, 6.272, 0.316], [6.441, 5.42, 7.542], [3.937, 0.089, 0.71], [7.901, 1.248, 12.916], [3.407, 10.552, 10.86], [11.392, 8.133, 11.316], [9.871, 13.648, 6.328], [9.199, 10.348, 5.363], [1.643, 9.727, 5.802], [13.169, 5.413, 9.949], [10.028, 5.095, 2.854], [1.716, 13.903, 13.34]], "S": [[2.408, 7.64, 5.635], [3.264, 11.0, 13.062], [6.045, 7.909, 11.3], [13.487, 3.853, 8.42], [0.705, 7.059, 9.643], [7.48, 10.998, 6.631], [5.269, 10.921, 1.813], [0.164, 1.543, 13.67], [7.879, 7.061, 7.691], [1.621, 11.15, 1.878], [5.924, 7.521, 1.217], [13.627, 5.514, 4.771], [13.387, 4.406, 11.919], [6.037, 0.419, 6.552], [5.338, 5.187, 9.424], [9.206, 1.56, 9.284], [5.685, 1.658, 9.984], [10.629, 5.104, 6.776], [7.435, 13.658, 1.778], [2.546, 3.839, 10.627], [9.949, 0.296, 12.751], [8.578, 10.328, 3.204], [13.008, 4.549, 1.334], [13.466, 13.353, 3.66], [9.398, 1.201, 4.76], [8.243, 4.481, 10.926], [5.802, 8.876, 4.602], [3.712, 2.879, 7.143], [1.526, 2.645, 2.751], [11.813, 0.53, 7.266], [3.051, 11.14, 4.915], [13.636, 9.649, 4.72], [12.591, 9.81, 10.418], [4.069, 2.353, 0.358], [4.555, 8.879, 8.127], [2.775, 0.357, 11.358], [9.246, 8.584, 11.601], [5.205, 4.892, 12.767], [2.739, 7.421, 13.226], [1.051, 1.414, 5.892], [10.404, 8.607, 6.06], [1.153, 10.143, 7.964], [8.283, 6.048, 4.121], [0.049, 12.439, 12.802], [11.18, 6.437, 9.832], [8.028, 2.943, 0.454], [3.31, 5.483, 2.116], [7.447, 3.491, 7.174], [3.932, 0.054, 3.0], [11.102, 7.169, 2.702], [12.444, 7.607, 13.192], [3.15, 13.262, 8.029], [5.483, 11.387, 10.376], [9.478, 11.301, 13.806], [12.107, 10.454, 1.757], [4.988, 5.684, 5.892], [10.854, 11.834, 5.434], [9.975, 11.658, 9.317]], "Sb": [[3.914, 3.054, 2.744], [0.769, 2.248, 10.007], [9.009, 8.906, 0.116], [13.874, 13.24, 6.056], [1.73, 12.524, 9.945], [11.668, 3.98, 4.875], [13.199, 8.595, 8.35], [3.06, 5.015, 8.554], [13.442, 6.729, 2.704], [6.322, 13.058, 13.618], [8.147, 12.891, 8.231], [11.073, 1.461, 10.913], [0.967, 10.317, 13.598], [10.131, 11.981, 2.113], [1.43, 3.524, 0.447], [6.059, 12.782, 3.624], [6.662, 9.475, 9.387], [11.978, 13.022, 9.423], [3.878, 9.421, 3.119], [6.944, 1.481, 4.514], [6.166, 9.457, 13.638], [3.569, 7.757, 10.881], [7.624, 5.065, 13.238], [11.595, 5.297, 13.39]]}}, "structure_relaxed_by_dft": {"cubic_cell_side_angstrom": 14.014, "positions_angstrom": {"Ge": [[7.706, 2.308, 10.82], [2.179, 1.185, 7.86], [4.576, 7.942, 6.129], [13.767, 11.26, 3.025], [9.291, 6.673, 6.031], [5.821, 2.147, 7.93], [4.341, 6.322, 0.367], [6.378, 5.482, 7.626], [3.901, 13.815, 1.091], [7.96, 1.258, 13.016], [3.356, 10.602, 10.975], [11.425, 8.1, 11.271], [10.066, 13.691, 6.471], [9.302, 10.362, 5.418], [1.649, 9.802, 5.75], [13.359, 5.425, 9.881], [10.006, 5.308, 2.846], [1.387, 13.942, 13.501]], "S": [[2.408, 7.707, 5.555], [3.145, 11.184, 13.136], [6.022, 7.9, 11.316], [13.654, 3.855, 8.375], [0.848, 7.055, 9.471], [7.604, 11.031, 6.704], [5.381, 10.986, 1.792], [13.849, 1.671, 13.628], [7.872, 7.078, 7.823], [1.621, 11.337, 1.812], [5.975, 7.569, 1.211], [13.661, 5.74, 4.66], [13.755, 4.655, 11.927], [6.247, 0.385, 6.659], [5.106, 5.296, 9.417], [9.279, 1.546, 9.392], [5.681, 1.672, 10.079], [10.707, 5.138, 6.788], [7.753, 13.646, 1.853], [2.595, 3.761, 10.517], [10.068, 0.406, 12.871], [8.704, 10.252, 3.244], [12.956, 4.645, 1.304], [13.45, 13.401, 3.677], [9.683, 1.379, 5.125], [8.167, 4.486, 10.937], [5.792, 8.983, 4.628], [3.764, 2.745, 7.085], [1.444, 2.638, 2.828], [12.044, 0.376, 7.451], [3.036, 11.258, 4.872], [13.694, 9.727, 4.682], [12.738, 9.701, 10.377], [3.857, 2.191, 0.431], [4.459, 8.94, 8.138], [2.571, 0.384, 11.368], [9.267, 8.636, 11.506], [5.141, 4.866, 12.909], [2.799, 7.603, 13.381], [1.075, 1.332, 5.9], [10.451, 8.607, 6.164], [1.132, 10.194, 7.915], [8.258, 6.135, 4.195], [13.781, 12.424, 12.6], [11.301, 6.361, 9.826], [8.046, 3.012, 0.431], [3.204, 5.533, 2.092], [7.423, 3.55, 7.305], [4.477, 0.183, 3.393], [11.064, 7.388, 2.673], [12.292, 7.639, 13.269], [3.155, 13.216, 8.051], [5.423, 11.397, 10.46], [9.6, 11.311, 13.843], [12.263, 10.505, 1.647], [5.0, 5.743, 5.9], [10.94, 11.876, 5.437], [10.103, 11.706, 9.5]], "Sb": [[3.841, 3.106, 2.722], [0.838, 2.126, 10.046], [9.006, 8.95, 13.981], [0.022, 13.185, 6.023], [1.673, 12.556, 9.998], [11.752, 4.185, 4.79], [13.303, 8.555, 8.253], [2.913, 4.887, 8.347], [13.39, 6.924, 2.558], [6.423, 13.196, 13.83], [8.283, 12.913, 8.322], [11.173, 1.53, 11.011], [0.802, 10.459, 13.631], [10.174, 11.965, 2.117], [1.32, 3.417, 0.483], [6.451, 12.731, 3.762], [6.569, 9.462, 9.416], [12.107, 13.034, 9.667], [3.908, 9.527, 3.096], [7.23, 1.369, 4.589], [6.078, 9.552, 13.672], [3.538, 7.772, 11.018], [7.585, 5.105, 13.245], [11.746, 5.22, 13.251]]}}, "run_times": ["melt and quench on a learned NEP in LAMMPS, and an anneal on PET-MAD-S 1.6, 6 runs (100 atoms): 1,544 to 1,583 s each on 4 vCPUs (AMD EPYC).", "r²SCAN+rVV10 relaxation in VASP, 6 runs (100 atoms): 411 to 2,154 s each on 16 vCPUs (AMD EPYC).", "r²SCAN response to a field in VASP, 4 runs (100 atoms): 1,035 to 2,242 s each on 16 vCPUs (AMD EPYC).", "r²SCAN+rVV10 force constants in VASP, 4 runs (100 atoms): 276 to 727 s each on 16 vCPUs (AMD EPYC, Intel Xeon).", "r²SCAN+rVV10 elastic constants in VASP, 6 runs (100 atoms): 569 to 1,158 s each on 16 vCPUs (AMD EPYC, Intel Xeon).", "HSE06 levels in VASP, 4 runs (100 atoms): 128 to 219 s each on 16 vCPUs (AMD EPYC, Intel Xeon).", "r²SCAN optical spectrum in VASP, 4 runs (100 atoms): 382 to 724 s each on 16 vCPUs (AMD EPYC)."]}